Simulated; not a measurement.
{"series": "A molecule breaks one of a surface atom's bonds (the proton's relay: none; the surface: Si(111), with one H on each top Si atom; the site: 1; the bond: to *Si (a back bond); the atom's end groups: H₂Cl; the atom's bonds to the solid: 1; the added atom: Si)", "what_changes": "the etchant", "about": "These values are gathered from the members' own records, and the series may have further members that aren't given here. A pair of members is compared in the methods that have both. The methods disagree on it if two put it in opposite orders, each by more than any stated margin, and it's otherwise too close to tell if one is within that margin. Signs are counted likewise. A percentage is null where the mean size is within the margin. Agreement between methods doesn't show that they're right.", "quantities": [{"quantity": "the barrier from the lowest earlier minimum on the surface to the saddle, in eV", "methods_and_checks": ["Plane-wave PAW DFT on slabs in the DFT code, with no zero-point terms. A learned potential proposed the structures, r²SCAN+rVV10 converged them, and any other method is a single point on those. Where 17 saddles from the same search were set against experiments, mostly for small molecules on silicon and metals, r²SCAN+rVV10's energy from the gas was off by 0.38 eV on average (70% of their mean size), and too low in 16. Against seven measured activation energies of eliminations from silanes, halodisilanes and germanes in the gas, r²SCAN+rVV10 with zero-point terms was off by 0.18 eV on average (8%), and missed our mark on the changes between like reactions (0.28 eV off, or about 100% of their mean size). On those molecules ωB97M-V (7%) and CCSD(T) (5%) met our marks. The highest step of one atom's removal didn't predict the measured activation energies of eight whole etches of Si and SiO₂, and missed our mark. Three of those, all by halogens or their atoms, had a stage for which no path to a stable product was found, and the other five were off by 0.8 eV on average (about 80%). RPBE has no dispersion term, so can put a state that dispersion binds, as it does a large adsorbed molecule, far too high. The methods' agreement is therefore also counted without it. A value “on a cluster” is a hybrid's on the slab, corrected to the named method on a cluster that is cut from it, and so isn't independent of that hybrid's."], "members": [{"member": "HF", "r²SCAN+rVV10": 1.49, "CCSD(T) on a cluster": 1.84, "HSE06-D3(BJ)": 1.66, "rev-vdW-DF2": 1.48, "RPBE": 1.62, "ωB97M-V": 1.7}, {"member": "H₂O", "r²SCAN+rVV10": 1.31, "CCSD(T) on a cluster": 1.57, "HSE06-D3(BJ)": 1.39, "rev-vdW-DF2": 1.31, "RPBE": 1.34, "ωB97M-V": 1.46}], "agreement": {"margin": 0.03, "all methods but CCSD(T) on a cluster and RPBE": {"on_each_member's_sign": {"agree": 2, "disagree": 0}, "on_each_pair's_order": {"agree": 1, "disagree": 0}}, "all methods": {"on_each_member's_sign": {"agree": 2, "disagree": 0}, "on_each_pair's_order": {"agree": 1, "disagree": 0}}, "HSE06-D3(BJ) against r²SCAN+rVV10": {"on_each_member's_sign": {"agree": 2, "disagree": 0}, "on_each_pair's_order": {"agree": 1, "disagree": 0}, "mean_difference": 0.125, "mean_absolute_difference_as_percent_of_the_mean_size": 8.9, "mean_absolute_difference_in_changes_between_members_as_percent_of_their_mean_size": 50.0}, "rev-vdW-DF2 against r²SCAN+rVV10": {"on_each_member's_sign": {"agree": 2, "disagree": 0}, "on_each_pair's_order": {"agree": 1, "disagree": 0}, "mean_difference": -0.005, "mean_absolute_difference_as_percent_of_the_mean_size": 0.4, "mean_absolute_difference_in_changes_between_members_as_percent_of_their_mean_size": 5.6}, "ωB97M-V against r²SCAN+rVV10": {"on_each_member's_sign": {"agree": 2, "disagree": 0}, "on_each_pair's_order": {"agree": 1, "disagree": 0}, "mean_difference": 0.18, "mean_absolute_difference_as_percent_of_the_mean_size": 12.9, "mean_absolute_difference_in_changes_between_members_as_percent_of_their_mean_size": 33.3}, "CCSD(T) on a cluster against r²SCAN+rVV10": {"on_each_member's_sign": {"agree": 2, "disagree": 0}, "on_each_pair's_order": {"agree": 1, "disagree": 0}, "mean_difference": 0.305, "mean_absolute_difference_as_percent_of_the_mean_size": 21.8, "mean_absolute_difference_in_changes_between_members_as_percent_of_their_mean_size": 50.0}, "RPBE against r²SCAN+rVV10": {"on_each_member's_sign": {"agree": 2, "disagree": 0}, "on_each_pair's_order": {"agree": 1, "disagree": 0}, "mean_difference": 0.08, "mean_absolute_difference_as_percent_of_the_mean_size": 5.7, "mean_absolute_difference_in_changes_between_members_as_percent_of_their_mean_size": 55.6}}}, {"quantity": "the largest rise on the whole way from the reactants to the products, any desorption included, in eV", "methods_and_checks": ["Plane-wave PAW DFT on slabs in the DFT code, with no zero-point terms. A learned potential proposed the structures, r²SCAN+rVV10 converged them, and any other method is a single point on those. Where 17 saddles from the same search were set against experiments, mostly for small molecules on silicon and metals, r²SCAN+rVV10's energy from the gas was off by 0.38 eV on average (70% of their mean size), and too low in 16. Against seven measured activation energies of eliminations from silanes, halodisilanes and germanes in the gas, r²SCAN+rVV10 with zero-point terms was off by 0.18 eV on average (8%), and missed our mark on the changes between like reactions (0.28 eV off, or about 100% of their mean size). On those molecules ωB97M-V (7%) and CCSD(T) (5%) met our marks. The highest step of one atom's removal didn't predict the measured activation energies of eight whole etches of Si and SiO₂, and missed our mark. Three of those, all by halogens or their atoms, had a stage for which no path to a stable product was found, and the other five were off by 0.8 eV on average (about 80%). RPBE has no dispersion term, so can put a state that dispersion binds, as it does a large adsorbed molecule, far too high. The methods' agreement is therefore also counted without it. A value “on a cluster” is a hybrid's on the slab, corrected to the named method on a cluster that is cut from it, and so isn't independent of that hybrid's."], "members": [{"member": "HF", "r²SCAN+rVV10": 1.49, "CCSD(T) on a cluster": 1.84, "HSE06-D3(BJ)": 1.66, "rev-vdW-DF2": 1.48, "RPBE": 1.62, "ωB97M-V": 1.7}, {"member": "H₂O", "r²SCAN+rVV10": 1.31, "CCSD(T) on a cluster": 1.57, "HSE06-D3(BJ)": 1.39, "rev-vdW-DF2": 1.31, "RPBE": 1.38, "ωB97M-V": 1.46}], "agreement": {"margin": 0.03, "all methods but CCSD(T) on a cluster and RPBE": {"on_each_member's_sign": {"agree": 2, "disagree": 0}, "on_each_pair's_order": {"agree": 1, "disagree": 0}}, "all methods": {"on_each_member's_sign": {"agree": 2, "disagree": 0}, "on_each_pair's_order": {"agree": 1, "disagree": 0}}, "HSE06-D3(BJ) against r²SCAN+rVV10": {"on_each_member's_sign": {"agree": 2, "disagree": 0}, "on_each_pair's_order": {"agree": 1, "disagree": 0}, "mean_difference": 0.125, "mean_absolute_difference_as_percent_of_the_mean_size": 8.9, "mean_absolute_difference_in_changes_between_members_as_percent_of_their_mean_size": 50.0}, "rev-vdW-DF2 against r²SCAN+rVV10": {"on_each_member's_sign": {"agree": 2, "disagree": 0}, "on_each_pair's_order": {"agree": 1, "disagree": 0}, "mean_difference": -0.005, "mean_absolute_difference_as_percent_of_the_mean_size": 0.4, "mean_absolute_difference_in_changes_between_members_as_percent_of_their_mean_size": 5.6}, "ωB97M-V against r²SCAN+rVV10": {"on_each_member's_sign": {"agree": 2, "disagree": 0}, "on_each_pair's_order": {"agree": 1, "disagree": 0}, "mean_difference": 0.18, "mean_absolute_difference_as_percent_of_the_mean_size": 12.9, "mean_absolute_difference_in_changes_between_members_as_percent_of_their_mean_size": 33.3}, "CCSD(T) on a cluster against r²SCAN+rVV10": {"on_each_member's_sign": {"agree": 2, "disagree": 0}, "on_each_pair's_order": {"agree": 1, "disagree": 0}, "mean_difference": 0.305, "mean_absolute_difference_as_percent_of_the_mean_size": 21.8, "mean_absolute_difference_in_changes_between_members_as_percent_of_their_mean_size": 50.0}, "RPBE against r²SCAN+rVV10": {"on_each_member's_sign": {"agree": 2, "disagree": 0}, "on_each_pair's_order": {"agree": 1, "disagree": 0}, "mean_difference": 0.1, "mean_absolute_difference_as_percent_of_the_mean_size": 7.1, "mean_absolute_difference_in_changes_between_members_as_percent_of_their_mean_size": 33.3}}}, {"quantity": "the saddle's energy from the gas, in eV", "methods_and_checks": ["Plane-wave PAW DFT on slabs in the DFT code, with no zero-point terms. A learned potential proposed the structures, r²SCAN+rVV10 converged them, and any other method is a single point on those. Where 17 saddles from the same search were set against experiments, mostly for small molecules on silicon and metals, r²SCAN+rVV10's energy from the gas was off by 0.38 eV on average (70% of their mean size), and too low in 16. Against seven measured activation energies of eliminations from silanes, halodisilanes and germanes in the gas, r²SCAN+rVV10 with zero-point terms was off by 0.18 eV on average (8%), and missed our mark on the changes between like reactions (0.28 eV off, or about 100% of their mean size). On those molecules ωB97M-V (7%) and CCSD(T) (5%) met our marks. The highest step of one atom's removal didn't predict the measured activation energies of eight whole etches of Si and SiO₂, and missed our mark. Three of those, all by halogens or their atoms, had a stage for which no path to a stable product was found, and the other five were off by 0.8 eV on average (about 80%). RPBE has no dispersion term, so can put a state that dispersion binds, as it does a large adsorbed molecule, far too high. The methods' agreement is therefore also counted without it. A value “on a cluster” is a hybrid's on the slab, corrected to the named method on a cluster that is cut from it, and so isn't independent of that hybrid's."], "members": [{"member": "HF", "r²SCAN+rVV10": 1.24, "CCSD(T) on a cluster": 1.63, "HSE06-D3(BJ)": 1.43, "rev-vdW-DF2": 1.25, "RPBE": 1.56, "ωB97M-V": 1.48}, {"member": "H₂O", "r²SCAN+rVV10": 1.1, "CCSD(T) on a cluster": 1.37, "HSE06-D3(BJ)": 1.2, "rev-vdW-DF2": 1.12, "RPBE": 1.38, "ωB97M-V": 1.25}], "agreement": {"margin": 0.03, "all methods but CCSD(T) on a cluster and RPBE": {"on_each_member's_sign": {"agree": 2, "disagree": 0}, "on_each_pair's_order": {"agree": 1, "disagree": 0}}, "all methods": {"on_each_member's_sign": {"agree": 2, "disagree": 0}, "on_each_pair's_order": {"agree": 1, "disagree": 0}}, "HSE06-D3(BJ) against r²SCAN+rVV10": {"on_each_member's_sign": {"agree": 2, "disagree": 0}, "on_each_pair's_order": {"agree": 1, "disagree": 0}, "mean_difference": 0.145, "mean_absolute_difference_as_percent_of_the_mean_size": 12.4, "mean_absolute_difference_in_changes_between_members_as_percent_of_their_mean_size": 64.3}, "rev-vdW-DF2 against r²SCAN+rVV10": {"on_each_member's_sign": {"agree": 2, "disagree": 0}, "on_each_pair's_order": {"agree": 1, "disagree": 0}, "mean_difference": 0.015, "mean_absolute_difference_as_percent_of_the_mean_size": 1.3, "mean_absolute_difference_in_changes_between_members_as_percent_of_their_mean_size": 7.1}, "ωB97M-V against r²SCAN+rVV10": {"on_each_member's_sign": {"agree": 2, "disagree": 0}, "on_each_pair's_order": {"agree": 1, "disagree": 0}, "mean_difference": 0.195, "mean_absolute_difference_as_percent_of_the_mean_size": 16.7, "mean_absolute_difference_in_changes_between_members_as_percent_of_their_mean_size": 64.3}, "CCSD(T) on a cluster against r²SCAN+rVV10": {"on_each_member's_sign": {"agree": 2, "disagree": 0}, "on_each_pair's_order": {"agree": 1, "disagree": 0}, "mean_difference": 0.33, "mean_absolute_difference_as_percent_of_the_mean_size": 28.2, "mean_absolute_difference_in_changes_between_members_as_percent_of_their_mean_size": 85.7}, "RPBE against r²SCAN+rVV10": {"on_each_member's_sign": {"agree": 2, "disagree": 0}, "on_each_pair's_order": {"agree": 1, "disagree": 0}, "mean_difference": 0.3, "mean_absolute_difference_as_percent_of_the_mean_size": 25.6, "mean_absolute_difference_in_changes_between_members_as_percent_of_their_mean_size": 28.6}}}, {"quantity": "the adsorption energy, in eV", "methods_and_checks": ["Plane-wave PAW DFT on slabs in the DFT code, with no zero-point terms. A learned potential proposed the structures, r²SCAN+rVV10 converged them, and any other method is a single point on those. Where 17 saddles from the same search were set against experiments, mostly for small molecules on silicon and metals, r²SCAN+rVV10's energy from the gas was off by 0.38 eV on average (70% of their mean size), and too low in 16. Against seven measured activation energies of eliminations from silanes, halodisilanes and germanes in the gas, r²SCAN+rVV10 with zero-point terms was off by 0.18 eV on average (8%), and missed our mark on the changes between like reactions (0.28 eV off, or about 100% of their mean size). On those molecules ωB97M-V (7%) and CCSD(T) (5%) met our marks. The highest step of one atom's removal didn't predict the measured activation energies of eight whole etches of Si and SiO₂, and missed our mark. Three of those, all by halogens or their atoms, had a stage for which no path to a stable product was found, and the other five were off by 0.8 eV on average (about 80%). RPBE has no dispersion term, so can put a state that dispersion binds, as it does a large adsorbed molecule, far too high. The methods' agreement is therefore also counted without it. A value “on a cluster” is a hybrid's on the slab, corrected to the named method on a cluster that is cut from it, and so isn't independent of that hybrid's."], "members": [{"member": "HF", "r²SCAN+rVV10": -0.25, "CCSD(T) on a cluster": -0.21, "HSE06-D3(BJ)": -0.23, "rev-vdW-DF2": -0.23, "RPBE": -0.06, "ωB97M-V": -0.22}, {"member": "H₂O", "r²SCAN+rVV10": -0.2, "CCSD(T) on a cluster": -0.2, "HSE06-D3(BJ)": -0.19, "rev-vdW-DF2": -0.19, "RPBE": 0.03, "ωB97M-V": -0.21}], "agreement": {"margin": 0.03, "all methods but CCSD(T) on a cluster and RPBE": {"on_each_member's_sign": {"agree": 2, "disagree": 0}, "on_each_pair's_order": {"agree": 0, "disagree": 0, "too_close_to_tell": 1}}, "all methods": {"on_each_member's_sign": {"agree": 1, "disagree": 0, "too_close_to_tell": 1}, "on_each_pair's_order": {"agree": 0, "disagree": 0, "too_close_to_tell": 1}}, "HSE06-D3(BJ) against r²SCAN+rVV10": {"on_each_member's_sign": {"agree": 2, "disagree": 0}, "on_each_pair's_order": {"agree": 1, "disagree": 0}, "mean_difference": 0.015, "mean_absolute_difference_as_percent_of_the_mean_size": 6.7, "mean_absolute_difference_in_changes_between_members_as_percent_of_their_mean_size": 20.0}, "rev-vdW-DF2 against r²SCAN+rVV10": {"on_each_member's_sign": {"agree": 2, "disagree": 0}, "on_each_pair's_order": {"agree": 1, "disagree": 0}, "mean_difference": 0.015, "mean_absolute_difference_as_percent_of_the_mean_size": 6.7, "mean_absolute_difference_in_changes_between_members_as_percent_of_their_mean_size": 20.0}, "ωB97M-V against r²SCAN+rVV10": {"on_each_member's_sign": {"agree": 2, "disagree": 0}, "on_each_pair's_order": {"agree": 0, "disagree": 0, "too_close_to_tell": 1}, "mean_difference": 0.01, "mean_absolute_difference_as_percent_of_the_mean_size": 8.9, "mean_absolute_difference_in_changes_between_members_as_percent_of_their_mean_size": 80.0}, "CCSD(T) on a cluster against r²SCAN+rVV10": {"on_each_member's_sign": {"agree": 2, "disagree": 0}, "on_each_pair's_order": {"agree": 0, "disagree": 0, "too_close_to_tell": 1}, "mean_difference": 0.02, "mean_absolute_difference_as_percent_of_the_mean_size": 8.9, "mean_absolute_difference_in_changes_between_members_as_percent_of_their_mean_size": 80.0}, "RPBE against r²SCAN+rVV10": {"on_each_member's_sign": {"agree": 1, "disagree": 0, "too_close_to_tell": 1}, "on_each_pair's_order": {"agree": 1, "disagree": 0}, "mean_difference": 0.21, "mean_absolute_difference_as_percent_of_the_mean_size": 93.3, "mean_absolute_difference_in_changes_between_members_as_percent_of_their_mean_size": 80.0}}}, {"quantity": "the reaction energy, in eV", "methods_and_checks": ["Plane-wave PAW DFT on slabs in the DFT code, with no zero-point terms. A learned potential proposed the structures, r²SCAN+rVV10 converged them, and any other method is a single point on those. Where 17 saddles from the same search were set against experiments, mostly for small molecules on silicon and metals, r²SCAN+rVV10's energy from the gas was off by 0.38 eV on average (70% of their mean size), and too low in 16. Against seven measured activation energies of eliminations from silanes, halodisilanes and germanes in the gas, r²SCAN+rVV10 with zero-point terms was off by 0.18 eV on average (8%), and missed our mark on the changes between like reactions (0.28 eV off, or about 100% of their mean size). On those molecules ωB97M-V (7%) and CCSD(T) (5%) met our marks. The highest step of one atom's removal didn't predict the measured activation energies of eight whole etches of Si and SiO₂, and missed our mark. Three of those, all by halogens or their atoms, had a stage for which no path to a stable product was found, and the other five were off by 0.8 eV on average (about 80%). RPBE has no dispersion term, so can put a state that dispersion binds, as it does a large adsorbed molecule, far too high. The methods' agreement is therefore also counted without it. A value “on a cluster” is a hybrid's on the slab, corrected to the named method on a cluster that is cut from it, and so isn't independent of that hybrid's."], "members": [{"member": "HF", "r²SCAN+rVV10": -1.12, "CCSD(T) on a cluster": -1.06, "HSE06-D3(BJ)": -0.78, "rev-vdW-DF2": -0.99, "RPBE": -1.25, "ωB97M-V": -1.09}, {"member": "H₂O", "r²SCAN+rVV10": -0.7, "CCSD(T) on a cluster": -0.65, "HSE06-D3(BJ)": -0.4, "rev-vdW-DF2": -0.59, "RPBE": -0.83, "ωB97M-V": -0.68}], "agreement": {"margin": 0.03, "all methods but CCSD(T) on a cluster and RPBE": {"on_each_member's_sign": {"agree": 2, "disagree": 0}, "on_each_pair's_order": {"agree": 1, "disagree": 0}}, "all methods": {"on_each_member's_sign": {"agree": 2, "disagree": 0}, "on_each_pair's_order": {"agree": 1, "disagree": 0}}, "HSE06-D3(BJ) against r²SCAN+rVV10": {"on_each_member's_sign": {"agree": 2, "disagree": 0}, "on_each_pair's_order": {"agree": 1, "disagree": 0}, "mean_difference": 0.32, "mean_absolute_difference_as_percent_of_the_mean_size": 35.2, "mean_absolute_difference_in_changes_between_members_as_percent_of_their_mean_size": 9.5}, "rev-vdW-DF2 against r²SCAN+rVV10": {"on_each_member's_sign": {"agree": 2, "disagree": 0}, "on_each_pair's_order": {"agree": 1, "disagree": 0}, "mean_difference": 0.12, "mean_absolute_difference_as_percent_of_the_mean_size": 13.2, "mean_absolute_difference_in_changes_between_members_as_percent_of_their_mean_size": 4.8}, "ωB97M-V against r²SCAN+rVV10": {"on_each_member's_sign": {"agree": 2, "disagree": 0}, "on_each_pair's_order": {"agree": 1, "disagree": 0}, "mean_difference": 0.025, "mean_absolute_difference_as_percent_of_the_mean_size": 2.7, "mean_absolute_difference_in_changes_between_members_as_percent_of_their_mean_size": 2.4}, "CCSD(T) on a cluster against r²SCAN+rVV10": {"on_each_member's_sign": {"agree": 2, "disagree": 0}, "on_each_pair's_order": {"agree": 1, "disagree": 0}, "mean_difference": 0.055, "mean_absolute_difference_as_percent_of_the_mean_size": 6.0, "mean_absolute_difference_in_changes_between_members_as_percent_of_their_mean_size": 2.4}, "RPBE against r²SCAN+rVV10": {"on_each_member's_sign": {"agree": 2, "disagree": 0}, "on_each_pair's_order": {"agree": 1, "disagree": 0}, "mean_difference": -0.13, "mean_absolute_difference_as_percent_of_the_mean_size": 14.3, "mean_absolute_difference_in_changes_between_members_as_percent_of_their_mean_size": 0.0}}}]}